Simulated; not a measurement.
{"formula": "Y3PtIn3Sn2", "space_group": "P-62m", "property": "Bader charges", "method": {"name": "r²SCAN, with Bader's analysis of the density", "program": "our DFT code", "known_error": "In our tests on over 100 crystals, our DFT code's and VASP's mean charges of an element differed by 0.01 e in the median, and by about 0.3 e at most, in perchlorates, where our DFT code's match a calculation with all the electrons."}, "notes": ["A Bader charge is not an oxidation state: in a salt it's usually smaller, and in an alloy it also counts how the atoms share the space.", "Our own script averages the atoms' charges, and gives any maximum of the density on a bond between two like atoms of a non-metal or metalloid to those atoms.", "Electrons between the atoms, as in an electride, count as an atom's unless the density has a maximum there.", "The values leave out spin–orbit coupling."], "values": {"mean_charges_e": {"Y": 1.6, "Pt": -1.71, "In": -0.04, "Sn": -1.47}, "mean_basin_volumes_Å3": {"Y": 17.5, "Pt": 26.9, "In": 23.7, "Sn": 34.4}}, "structure": {"cell": {"a": 7.586, "c": 4.404}, "sites": [["Y", "3f", 0.392, 0, 0], ["Pt", "1a", 0, 0, 0], ["In", "3g", 0.7641, 0, 0.5], ["Sn", "2d", "1/3", "2/3", 0.5]], "relaxed_in": "r²SCAN", "starting_structure": "a calculated one from the Alexandria database"}, "ground_state": {"method": "r²SCAN", "program": "our DFT code", "energy_above_hull_meV_per_atom": 24, "magnetic_order": "none"}, "run_times": {"this_property": ["Our DFT code, r²SCAN single point with Bader charges (9 atoms, 539 k-points): 31 s on 4 vCPUs (AMD EPYC)."]}}